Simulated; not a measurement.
{"property": "XPS core-level shifts at a defect", "host": "4H-SiC", "formula": "SiC", "space_group": "P6_3mc", "defect": "an interstitial C next to an interstitial N", "symbol": "C_i–N_i(+1)", "charge": 1, "series": ["Core-level shifts of N in 4H-SiC", "Core-level shifts of the host's atoms around an interstitial guest next to an interstitial C in 4H-SiC"], "method": "Every value is calculated by DFT, and not measured, in the plane-wave PAW program VASP 6.6.1. The cell has 160 sites, on a lattice from r²SCAN in our DFT code, with one mean-value k-point, a cutoff of 410 eV and the PAW files C, N and Si_GW. The start is the lowest state of this charge in an earlier search of many sites, shapes and spins, in r²SCAN and HSE06. Its relaxation is in the meta-GGA r²SCAN, as a closed shell. That state's bonds, charges and core levels are used to choose at most three atoms, within 5.5 Å of the defect. On that structure, r²SCAN, the screened hybrid HSE06 and the GGA PBEsol give each one's binding energy as the difference of two total energies (ΔSCF), without and with a whole core hole. Its electron leaves the cell, the valence electrons relax, and the atoms and the other core electrons are held. The hole has no spin, and there is no spin–orbit coupling. Such an energy holds a constant of the PAW file, so only its shift is given, from a reference in the same supercell. Our own code aligns each cell with the perfect one by its far atoms' core levels, and takes out the potential of a charged defect's images, as Kumagai and Oba's point charges (Phys. Rev. B 89, 195205) in the crystal's calculated static permittivity. Bader charges are from critic2, with the smooth valence density summed in the whole density's basins, so they can differ from all-electron ones. The warm-ups start from neutral atoms' density, which in a charged cell draws a harmless warning from VASP's mixer (BRMIX).", "definitions": "A positive shift is to a higher binding energy. It's that between two peaks of one sample, with one Fermi level, in the limit of few defects. A defect that moves the Fermi level also moves all the peaks together, which isn't counted. A charged defect's own potential is counted, with no screening by free carriers or by a nearby defect of the other sign. The initial-state part is from the Kohn–Sham core level in the ground state, and the screening part is the rest, which is negative where the electrons screen the hole better than at the reference. The final state is the one that an SCF with a closed shell reached, and there are no satellites, widths or intensities. Few atoms lie beside a dilute defect, so a shift doesn't show that its peak could be seen. A small v is a vacancy.", "lab_check": "This method missed its lab check, whose mark was a mean miss of 25%. On 36 shifts of a host's atom with one or two known bonds changed, r²SCAN's mean miss was 0.63 eV, or 56% of the measured shifts' mean size (59% in HSE06 and 52% in PBEsol). Of the 34 that were measured at 0.3 eV or more, it gave 33 the right sign and 1 almost no shift, but it gave the smaller shift of Si–H in silicon the wrong sign. All are lines of O, C, Si, Ge or As, so no metal's line was checked, and none was measured at a lone defect in a bulk crystal. They are of the same bond at a surface, at an interface or in a film, where its strain, screening and charge differ. Our shift was too large in 13 of the 14 where our defect was charged (mostly O–H), and too small in 15 of the 22 where it was neutral. On 6 shifts between two forms of a guest, mostly in heavily doped or implanted samples, r²SCAN's mean miss was 2.55 eV (89%), with every sign right. Most of that miss is from two shifts in SiO₂ between forms of opposite charge, which it made about 2.5 times too large.", "known_error": "In our tests in r²SCAN, a cell about twice as large moved 35 shifts at 16 charged defects by a mean 0.02 eV (1.5% of their mean size) and at most 0.08, and 12 shifts at 6 neutral ones by a mean 0.04 eV (6%) and at most 0.15, at a deep defect in silicon. A cutoff of 600 eV with harder PAW files for the light elements moved 20 shifts by a mean 0.01 eV (0.7%). Like atoms' core levels in the perfect cells differ by up to 0.04 eV, and mostly by under 0.01, so a shift of under 0.1 eV means little. Searching 61 defects again, with three times the random moves, found a lower state at 7 of their 183 stable charges (4%).", "notes": ["In our tests on a few gas molecules, the frozen core of this PAW file for Si made Si 2p shifts about 10% larger than all-electron ΔSCF's in PySCF with bonds to F or Cl, and about 20% with bonds to O."], "lines": [{"line": "N 1s", "atom": "N2", "which": "the defect's own N", "neighbours_in_r²SCAN": "1 C at 1.43 Å and 3 Si at 1.82 to 1.89 Å", "Bader_charge_in_r²SCAN_e": -2.02, "against": "the line of N_C(+1) in the same crystal", "shift_eV": {"r²SCAN": 0.06, "HSE06": 0.08, "PBEsol": 0.12}, "agreement_between_methods": "The three methods don't settle the sign, as at least one is within 0.1 eV of zero. They span 0.06 eV.", "parts_in_r²SCAN_eV": {"initial_state": -0.24, "screening": 0.3}, "alignment_and_images_included_in_r²SCAN_eV": 0.08, "reference_sites_in_r²SCAN": [{"neighbours": "4 Si at 1.91 to 1.92 Å", "Bader_charge_e": -2.29}]}, {"line": "C 1s", "atom": "C1", "which": "part of the defect itself, on no site of C's own or sharing one", "neighbours_in_r²SCAN": "2 C at 1.34 to 1.42 Å and 1 Si at 1.71 Å", "Bader_charge_in_r²SCAN_e": -0.8, "against": "the mean line of C's sites in the perfect crystal", "shift_eV": {"r²SCAN": 0.8, "HSE06": 0.8, "PBEsol": 0.72}, "agreement_between_methods": "The three methods agree on the sign. They span 0.08 eV, or 10% of their mean size.", "parts_in_r²SCAN_eV": {"initial_state": 0.59, "screening": 0.21}, "alignment_and_images_included_in_r²SCAN_eV": 0.42, "reference_sites_in_r²SCAN": [{"share": 0.5, "neighbours": "4 Si at 1.88 to 1.90 Å", "Bader_charge_e": -2.73, "shift_from_the_mean_eV": -0.03}, {"share": 0.5, "neighbours": "4 Si at 1.89 Å", "Bader_charge_e": -2.73, "shift_from_the_mean_eV": 0.03}]}, {"line": "Si 2p", "atom": "Si7", "which": "the Si whose bonds the defect changes most, or one of several such, which is on or near a site of its own, 1.8 Å from the nearest part of the defect", "neighbours_in_r²SCAN": "1 N at 1.82 Å and 3 C at 1.85 to 1.87 Å", "Bader_charge_in_r²SCAN_e": 2.8, "against": "the line of Si on the same kind of site in the perfect crystal", "shift_eV": {"r²SCAN": 0.93, "HSE06": 0.94, "PBEsol": 0.88}, "shift_from_the_mean_line_of_all_its_sites_eV": {"r²SCAN": 0.91, "HSE06": 0.92, "PBEsol": 0.86}, "agreement_between_methods": "The three methods agree on the sign. They span 0.06 eV, or 7% of their mean size.", "parts_in_r²SCAN_eV": {"initial_state": 0.88, "screening": 0.05}, "alignment_and_images_included_in_r²SCAN_eV": 0.41, "reference_sites_in_r²SCAN": [{"is_this_atom's": true, "share": 0.5, "neighbours": "4 C at 1.88 to 1.89 Å", "Bader_charge_e": 2.74, "shift_from_the_mean_eV": -0.02}, {"share": 0.5, "neighbours": "4 C at 1.89 to 1.90 Å", "Bader_charge_e": 2.73, "shift_from_the_mean_eV": 0.02}]}], "structure_in_r²SCAN": {"shape": "One C lies between the sites, with 2 C at 1.34 to 1.42 Å and 1 Si at 1.71 Å. One N lies 0.64 Å from a 4-fold site of C, with 1 C at 1.43 Å and 3 Si at 1.82 to 1.89 Å. Those two atoms are 2.27 Å apart. Of the host's other atoms, these have drawn apart: Si–C from 1.89 to 2.89 Å, C–Si from 1.88 to 2.64 Å and C–Si from 1.88 to 2.64 Å. The site of Si that holds C and Si is of kind 2 of 2, which has 4 C at 1.89 to 1.90 Å in the perfect crystal. The site of C that holds C and N is of kind 1 of 2, which has 4 Si at 1.88 to 1.90 Å in the perfect crystal.", "largest_force_eV_per_Å": 0.02, "triplet_above_the_closed_shell_at_this_structure_and_k_point_eV": 2.83, "nearest_and_most_shifted_atoms": {"columns": "atom, x, y and z (Å from the defect's middle), Bader charge (e), and initial-state shift (eV; C 1s, N 1s and Si 2p) from its own site in the perfect crystal, or for one of the defect's own atoms from its reference", "rows": ["C1 -0.698 -0.403 -0.798 -0.80 +0.59", "N2 0.698 0.404 0.798 -2.02 -0.24", "C3 -0.518 -0.301 0.530 -0.49 +1.65", "C4 -1.700 -0.982 -1.628 -1.86 +0.35", "Si5 0.760 0.440 -1.090 +2.82 +0.30", "Si6 0.268 2.007 1.547 +2.80 +0.87", "Si7 1.874 -0.769 1.549 +2.80 +0.88", "Si8 -1.505 -2.703 -0.967 +2.75 +0.20", "Si9 -3.095 0.044 -0.966 +2.75 +0.20", "C10 1.775 2.852 0.897 -2.74 +0.31", "C11 3.359 0.115 0.900 -2.74 +0.33", "Si12 -1.710 -0.990 1.624 +2.76 -0.05", "C13 1.929 -0.783 -1.681 -2.77 +0.32", "C14 0.284 2.063 -1.681 -2.77 +0.32", "Si15 -1.432 -0.825 -3.497 +2.73 +0.28", "C16 -3.096 0.052 0.927 -2.72 +0.17", "C17 0.167 1.856 3.399 -2.73 +0.54", "C18 1.695 -0.780 3.402 -2.73 +0.55", "C19 -1.348 2.697 0.902 -2.70 +0.68", "C20 1.667 -2.514 0.902 -2.70 +0.69"]}, "references": {"N_C(+1)": "One N lies on a 4-fold site of C, with 4 Si at 1.91 to 1.92 Å. The site of C that holds N is of kind 1 of 2, which has 4 Si at 1.88 to 1.90 Å in the perfect crystal."}, "primitive_cell_Å": ["3.0779 0.0000 0.0000", "-1.5390 2.6655 0.0000", "0.0000 0.0000 10.0772"], "supercell_matrix": [[0, 4, 0], [2, -1, -1], [-5, -2, 0]], "nearest_image_Å": 12.3}, "run_times": ["r²SCAN relaxation in VASP, with core levels and a triplet's single point, 2 runs (160 to 162 atoms): 338 to 534 s each on 16 vCPUs (AMD EPYC).", "r²SCAN relaxation of the perfect cell in VASP, with core levels and Bader charges (160 atoms): 369 s on 16 vCPUs (AMD EPYC).", "r²SCAN single point in VASP, and its Bader charges in critic2, 3 runs (160 to 162 atoms): 228 to 254 s each on 16 vCPUs (AMD EPYC).", "r²SCAN single points without a core hole and with each, in VASP, from a semilocal warm-up, 4 runs (160 to 162 atoms): 234 to 752 s each on 16 vCPUs (AMD EPYC, Intel Xeon).", "HSE06 single point without a core hole, in VASP, from a semilocal warm-up, 3 runs (160 to 162 atoms): 514 to 729 s each on 16 vCPUs (AMD EPYC).", "HSE06 single point with a core hole, in VASP, from a semilocal warm-up, 8 runs (160 to 162 atoms): 397 to 755 s each on 16 vCPUs (AMD EPYC).", "PBEsol single points without a core hole and with each, in VASP, from a semilocal warm-up, 4 runs (160 to 162 atoms): 180 to 356 s each on 16 vCPUs (AMD EPYC).", "PBEsol single point without a core hole, in VASP, from a semilocal warm-up (160 atoms): 72 s on 16 vCPUs (AMD EPYC)."]}